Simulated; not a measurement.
{"formula": "AgHg2AlTe4", "space_group": "I-42m", "property": "point defect", "of": {"defect": "Te vacancy"}, "method": {"name": "HSE06 supercell at one k-point, with the atoms held where r²SCAN+rVV10 left them after a search in PBEsol, and corrected for its size", "program": "VASP 6.6.1, with our DFT code for the band gap and the permittivities, and pydefect 0.10.1 for the correction", "known_error": "Seven anion vacancies' levels were 0.5 eV from measured ones on average."}, "notes": ["Charges from +2 to 0 were calculated, in a supercell of 48 atoms whose images lie 11.9 Å apart. There, at one mean-value k-point, away from Γ, VASP relaxed eight defect structures with PBEsol, and then, with r²SCAN+rVV10, the best at each charge that the defect held. A relaxation stops, often at its first step in the second functional, once it is predicted to gain under 4 meV more in the first or 8 meV in the second, and that gain is counted. One that runs out of steps may have up to 50 meV left. The size correction (after Kumagai and Oba) uses a static permittivity of 14.5 to 18.3 by axis.", "Only the nearest neighbours are listed, so longer bonds may be left out.", "The remaining notes are on the crystal's structure and ground state.", "The ground state's two gaps alone don't show whether spin–orbit coupling has inverted the bands.", "r²SCAN+rVV10 puts Cu's and Ag's filled d levels too high, so such a compound's gap is typically 0.6 to 1.1 eV too narrow, and can close.", "With spin–orbit coupling a gap in r²SCAN+rVV10 is usually too narrow, unless the bands are inverted, so it needn't be nearer the real one than the gap without."], "caution": "Some of these results are doubtful; see the notes after them.", "structure": {"cell": {"a": 6.433, "c": 12.531}, "sites": [["Ag", "2a", 0, 0, 0], ["Hg", "4d", 0, 0.5, 0.25], ["Al", "2b", 0, 0, 0.5], ["Te", "8i", 0.2401, 0.2401, 0.3834]], "relaxed_in": "r²SCAN+rVV10", "starting_structure": "a calculated one from the Alexandria database"}, "values": {"host_band_gap_eV": 0.97, "stable_charges": null, "transition_levels": [{"charges": "+2/0", "above_valence_band_eV": null, "below_conduction_band_eV": null}]}, "ground_state": {"method": "r²SCAN+rVV10", "program": "our DFT code", "energy_above_hull_meV_per_atom": 2, "magnetic_order": "none"}, "notes_on_the_results": {"notes": ["VASP then ran HSE06 on two of the defect's structures and on the perfect cell, with the atoms held. Those are the states that were stable in r²SCAN or might become so, and the hybrid hasn't tested any other charge. The valence-band top is the perfect cell's highest level, moved by r²SCAN's step from its k-point to the true top, and the gap of 1.0 eV is HSE06's by our DFT code. These values leave out spin–orbit coupling, which narrows the ground state's gap by 0.21 eV.", "The study in r²SCAN has these doubts. A separate search, for the crystal's doping limits, found this defect lower, with a formation energy at the valence-band top of 2.88 eV at a charge of −2. So which charges are stable isn't settled, nor is any level or energy that this undercuts. The hybrid ran only on its structures, so a level beside a charge of −2 isn't settled here either.", "As the Fermi level rises through the gap, the defect's charge seems to go from +2 to 0. (+2/0) isn't settled: at a charge of +1, not every starting structure settled in the search for a distortion that traps its electron. Whatever that state's energy, the charges +2 and 0 cross 0.42 eV above the valence-band top and 0.55 eV below the conduction-band bottom. The charge of 0 may not be stable at all, since the state at a charge of +1 may lie lower. No negative state was found to be stable in the gap.", "Counting from the valence-band top, the study from r²SCAN+rVV10's energies, in the same gap, has (+2/0) unsettled at 0.18 eV.", "At a charge of +2, its nearest Al (at first 2.63 Å away) moves about 0.7 Å outwards, its nearest Ag (at first 2.78 Å away) moves about 0.65 Å outwards, and its 2 nearest Hg (at first 2.82 Å away) move about 0.7 Å outwards. At a charge of 0, one Hg atom nearby moves 1.8 Å towards the site, and then has 1 Al at 2.64 Å and 1 Te at 3.17 Å.", "No run was made at a negative charge, since the search stops where PBEsol shows no level of the defect's own for more electrons, so such a state isn't ruled out. Not every starting structure settled in the search for a distortion that traps an electron at a charge of +2, so a lower state at a charge of +1 may have been missed."]}, "run_times": {"this_property": ["Our DFT code, r²SCAN single point, 2 runs (8 atoms): 5 s (32 k-points) and 15 s (147 k-points) on 4 vCPUs (AMD EPYC).", "Our DFT code, r²SCAN single point with band energies, 3 runs (8 atoms): from 11 s (75 k-points, bands at 4 k-points) to 24 s (5×5×5 k-mesh, bands at 61 k-points) on 4 vCPUs (AMD EPYC), summing to 50 s.", "Our DFT code, HSE06 single point with band energies (8 atoms, 75 k-points, bands at 2 k-points): 68 s on 16 vCPUs (AMD EPYC).", "Our DFT code, HSE06 single point (8 atoms, 75 k-points): 53 s on 16 vCPUs (AMD EPYC).", "Our DFT code, r²SCAN DFPT Γ-point phonons, permittivity and Born charges with their ground state (8 atoms, 147 k-points, further k-points of its own for the field's response): 84 s on 16 vCPUs (AMD EPYC).", "pydefect, finite-size charge corrections, 11 runs: 2 to 4 s each on 4 vCPUs, summing to 28 s.", "Its runs, timed or not, include those on the perfect crystal, and the semilocal search for the defect's structures."]}}